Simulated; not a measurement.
{"material": "amorphous Sn₀.₇Nb₀.₃O₂.₁₅ on InP", "family": "amorphous insulators on silicon, germanium and other cubic channels", "design": {"channel": "InP", "host": "Sn", "guest": "Nb", "share": 0.3, "nitrogen": 0}, "what": "one periodic stack of amorphous Sn₀.₇Nb₀.₃O₂.₁₅ and InP(001), with two interfaces", "formula": "In48Nb14Sn33O113P40", "method": "A stack is periodic, with two abrupt interfaces on InP(001), and has no native oxide, interlayer, hydrogen or fixed charge. Both of the channel's faces end in In. The insulator has just enough extra anions to take the electrons of the faces' cut bonds. The insulator was melted and quenched between the faces by the learned potential PET-MAD, with every mass set to 25 u, under restraints that keep the channel whole, its back bonds free of anions, the anions apart and the film unpolarised. Then r²SCAN relaxed it for up to about eight steps at one k-point, with the channel's inner planes held, and lined up the two sides by the potentials at their atoms. The insulator's edges are medians over 6 cells of the glass alone, which PET-MAD quenched and r²SCAN relaxed. They are from PBE0 with 1/ε∞ of exact exchange, in one snapshot of PET-MAD's zero-point and 300 K vibrations. The channel's edges are HSE06's at r²SCAN's lattice, with the valence edge raised as spin–orbit coupling raises r²SCAN's. The code is our DFT code, but for the channel's lattice and spin–orbit shift and the glass's ε∞, which are VASP's.", "check_against_measurements": {"summary": "This method failed its check, against internal photoemission from one group on 12 channels and photoemission from seven groups on silicon. Between channels, a change in the insulator's conduction edge over the channel's valence edge was 0.68 eV off (root mean square), where 0.5 was allowed and predicting no change gives 0.70. A change of insulator was 0.69 eV off for electrons, against 0.64, and 0.87 for holes, against 0.92. Without silica, both were about twice as far off as predicting no change. Against internal photoemission, the conduction edges of insulators other than silica lay 0.5 eV too low on silicon, on average, and 0.5 eV too high on germanium. Barriers for holes were 0.7 eV too high on average, and Al₂O₃'s and HfO₂'s on silicon 0.9 to 2.3 eV too high. Nine of the alloy channels weren't compared, SiGe among them. The channel's gap, which the barrier for electrons subtracts, is unchecked, as are the density, the permittivity and the bonds.", "properties": {}}, "caveats": ["The potential feels no long-range field, and it sets where the ions near the interface end up, and so the interface's dipole. Melting eight pairs again in r²SCAN moved their mean barriers by up to 0.7 eV, and the standard errors leave that out.", "A stack has a gap if r²SCAN gives it over 0.3 eV at its one k-point. The others are averaged in, and the mean is unsound if they are the majority.", "By our own rule, a cell is partly crystallised if its cations' strongest Bragg peak is over half a perfect crystal's. Glassy ones have 0.15 to 0.4 of it, and some lie between.", "The hybrid's gaps of these glasses can miss those of real films by about 2 eV either way. Silica's is 9.9 eV against a measured 8.9 (Afanas'ev and Stesmans, 2000)."], "this_stack": {"electron_barrier_ev": 0.374, "hole_barrier_ev": 2.576, "r2scan_gap_at_one_k_point_ev": 0.157}, "mean_of_all_stacks": {"electron_barrier_ev": 0.341, "hole_barrier_ev": 2.61, "percent_with_a_gap": 80.0}, "partly_crystallised": false, "strongest_bragg_peak_of_the_cations": 0.177, "mean_atom_of_the_channel_faces": {"bonds_to_insulator_anions": 2.562, "bonds_to_insulator_cations": 0.125, "bonds_along_the_face": 0.0, "share_with_under_four_bonds": 0.0}, "largest_force_left_ev_angstrom": 0.064, "quench_ps": 14.1, "structure_from_learned_potential": {"lattice_angstrom": [[11.81, 0.0, 0.0], [0.0, 11.81, 0.0], [0.0, 0.0, 34.184]], "sites_fractional": [["In", 0.9902, 0.0013, 0.4316], ["In", 0.2197, 0.2044, 0.431], ["In", 0.0024, 0.5095, 0.4275], ["In", 0.2676, 0.7856, 0.4303], ["In", 0.5461, 0.9696, 0.4505], ["In", 0.7594, 0.2634, 0.4328], ["In", 0.514, 0.5344, 0.4378], ["In", 0.7958, 0.7353, 0.4388], ["P", 0.1277, 0.3658, 0.3873], ["P", 0.385, 0.1063, 0.3953], ["P", 0.1204, 0.8806, 0.3877], ["P", 0.3744, 0.6342, 0.391], ["P", 0.6172, 0.3837, 0.3938], ["P", 0.8684, 0.1299, 0.3879], ["P", 0.6431, 0.8642, 0.3935], ["P", 0.8769, 0.6221, 0.3815], ["In", 0.9992, 0.2503, 0.3454], ["In", 0.2559, 0.0059, 0.3468], ["In", 0.0034, 0.7522, 0.3439], ["In", 0.2505, 0.4988, 0.3475], ["In", 0.4921, 0.2454, 0.3504], ["In", 0.7448, 0.9984, 0.3474], ["In", 0.5062, 0.7565, 0.3481], ["In", 0.7428, 0.4945, 0.3454], ["P", 0.125, 0.125, 0.3023], ["P", 0.375, 0.375, 0.3023], ["P", 0.125, 0.625, 0.3023], ["P", 0.375, 0.875, 0.3023], ["P", 0.625, 0.125, 0.3023], ["P", 0.875, 0.375, 0.3023], ["P", 0.625, 0.625, 0.3023], ["P", 0.875, 0.875, 0.3023], ["In", 0.0, 0.0, 0.2591], ["In", 0.25, 0.25, 0.2591], ["In", 0.0, 0.5, 0.2591], ["In", 0.25, 0.75, 0.2591], ["In", 0.5, 0.0, 0.2591], ["In", 0.75, 0.25, 0.2591], ["In", 0.5, 0.5, 0.2591], ["In", 0.75, 0.75, 0.2591], ["P", 0.125, 0.375, 0.2159], ["P", 0.375, 0.125, 0.2159], ["P", 0.125, 0.875, 0.2159], ["P", 0.375, 0.625, 0.2159], ["P", 0.625, 0.375, 0.2159], ["P", 0.875, 0.125, 0.2159], ["P", 0.625, 0.875, 0.2159], ["P", 0.875, 0.625, 0.2159], ["In", 0.0, 0.25, 0.1727], ["In", 0.25, 0.0, 0.1727], ["In", 0.0, 0.75, 0.1727], ["In", 0.25, 0.5, 0.1727], ["In", 0.5, 0.25, 0.1727], ["In", 0.75, 0.0, 0.1727], ["In", 0.5, 0.75, 0.1727], ["In", 0.75, 0.5, 0.1727], ["P", 0.125, 0.125, 0.1296], ["P", 0.375, 0.375, 0.1296], ["P", 0.125, 0.625, 0.1296], ["P", 0.375, 0.875, 0.1296], ["P", 0.625, 0.125, 0.1296], ["P", 0.875, 0.375, 0.1296], ["P", 0.625, 0.625, 0.1296], ["P", 0.875, 0.875, 0.1296], ["In", 0.9882, 0.0132, 0.0856], ["In", 0.2462, 0.2585, 0.082], ["In", 0.0006, 0.4995, 0.0839], ["In", 0.2495, 0.7484, 0.0877], ["In", 0.4999, 0.0044, 0.0866], ["In", 0.7454, 0.2543, 0.0842], ["In", 0.4969, 0.5008, 0.0841], ["In", 0.7493, 0.7536, 0.0854], ["P", 0.1239, 0.3878, 0.034], ["P", 0.3879, 0.1378, 0.0426], ["P", 0.1209, 0.8816, 0.0513], ["P", 0.3657, 0.6262, 0.0444], ["P", 0.629, 0.3838, 0.0408], ["P", 0.8707, 0.1376, 0.0382], ["P", 0.6297, 0.8891, 0.0436], ["P", 0.8744, 0.6279, 0.043], ["In", 0.9795, 0.276, 0.991], ["In", 0.2583, 0.9951, 0.0115], ["In", 0.0022, 0.7646, 0.0053], ["In", 0.2239, 0.5454, 0.9886], ["In", 0.5143, 0.2579, 0.9946], ["In", 0.7444, 0.0141, 0.9936], ["In", 0.5, 0.7608, 0.0046], ["In", 0.7414, 0.5288, 0.9932], ["O", 0.7958, 0.492, 0.782], ["Nb", 0.8164, 0.8011, 0.9325], ["O", 0.5994, 0.8282, 0.9535], ["O", 0.5539, 0.6544, 0.9007], ["O", 0.0211, 0.9922, 0.6866], ["Sn", 0.9039, 0.3646, 0.5104], ["O", 0.0838, 0.5601, 0.5306], ["O", 0.0652, 0.3355, 0.5149], ["Sn", 0.8068, 0.9066, 0.5158], ["O", 0.1024, 0.1044, 0.4565], ["O", 0.3654, 0.2037, 0.7672], ["O", 0.7766, 0.0053, 0.933], ["Sn", 0.6199, 0.714, 0.5136], ["O", 0.7775, 0.1642, 0.7076], ["O", 0.015, 0.0084, 0.8995], ["O", 0.6567, 0.4494, 0.9413], ["Sn", 0.4178, 0.0571, 0.7431], ["O", 0.0677, 0.9257, 0.7673], ["Sn", 0.9505, 0.6611, 0.522], ["Nb", 0.9233, 0.868, 0.7847], ["Nb", 0.7124, 0.4402, 0.5617], ["Nb", 0.8062, 0.269, 0.6674], ["O", 0.4445, 0.6991, 0.517], ["Sn", 0.7316, 0.6501, 0.7809], ["O", 0.5416, 0.9896, 0.8938], ["O", 0.3143, 0.6053, 0.8362], ["O", 0.2674, 0.299, 0.4795], ["O", 0.8811, 0.7356, 0.7604], ["Sn", 0.7711, 0.0314, 0.5979], ["O", 0.5967, 0.5581, 0.812], ["Sn", 0.0284, 0.4762, 0.7319], ["Nb", 0.9079, 0.5129, 0.8399], ["O", 0.604, 0.1272, 0.9659], ["O", 0.0261, 0.1931, 0.759], ["Sn", 0.5073, 0.7078, 0.7002], ["O", 0.8655, 0.4035, 0.9717], ["O", 0.9761, 0.8465, 0.5282], ["O", 0.7656, 0.2718, 0.4941], ["O", 0.2478, 0.3931, 0.8677], ["O", 0.5006, 0.5444, 0.6681], ["O", 0.1678, 0.4348, 0.6925], ["O", 0.1502, 0.7069, 0.9773], ["Sn", 0.3207, 0.5058, 0.6754], ["O", 0.6197, 0.1279, 0.4632], ["Sn", 0.9846, 0.8541, 0.5871], ["O", 0.5154, 0.2313, 0.8947], ["Nb", 0.5734, 0.653, 0.6159], ["O", 0.6077, 0.3233, 0.5508], ["Nb", 0.563, 0.8301, 0.9014], ["O", 0.9582, 0.7805, 0.912], ["O", 0.5191, 0.3287, 0.8152], ["O", 0.2321, 0.6303, 0.6365], ["O", 0.8083, 0.8745, 0.5779], ["O", 0.4615, 0.1155, 0.6928], ["O", 0.4198, 0.3738, 0.7098], ["O", 0.3958, 0.8768, 0.4663], ["O", 0.3955, 0.8138, 0.9083], ["O", 0.2742, 0.4796, 0.5484], ["O", 0.5086, 0.7779, 0.8393], ["O", 0.9474, 0.6516, 0.4636], ["Sn", 0.4344, 0.5305, 0.5372], ["Sn", 0.9396, 0.243, 0.8044], ["Sn", 0.6729, 0.3931, 0.8054], ["O", 0.7718, 0.3997, 0.8537], ["O", 0.3183, 0.3606, 0.6417], ["O", 0.3494, 0.8582, 0.9854], ["O", 0.1704, 0.503, 0.93], ["Sn", 0.8779, 0.1143, 0.8987], ["O", 0.9664, 0.1839, 0.8549], ["Sn", 0.4446, 0.2572, 0.6625], ["O", 0.7676, 0.0675, 0.5392], ["O", 0.5138, 0.0923, 0.5404], ["O", 0.19, 0.9332, 0.8458], ["Sn", 0.531, 0.8625, 0.7894], ["O", 0.6071, 0.7412, 0.5735], ["O", 0.2034, 0.7868, 0.488], ["O", 0.6357, 0.8838, 0.4999], ["O", 0.1178, 0.5945, 0.7609], ["O", 0.6008, 0.3656, 0.7498], ["Sn", 0.1371, 0.3176, 0.646], ["O", 0.6322, 0.659, 0.4573], ["O", 0.9845, 0.4015, 0.8049], ["Sn", 0.5042, 0.5316, 0.9409], ["O", 0.4328, 0.1707, 0.6122], ["Nb", 0.4333, 0.3422, 0.7678], ["O", 0.6241, 0.6081, 0.732], ["O", 0.1488, 0.1059, 0.9857], ["O", 0.5705, 0.6019, 0.989], ["O", 0.8565, 0.9083, 0.4591], ["O", 0.6813, 0.5224, 0.6073], ["O", 0.4484, 0.5675, 0.5929], ["O", 0.8464, 0.0083, 0.7772], ["Sn", 0.138, 0.0982, 0.9287], ["O", 0.8348, 0.3408, 0.5658], ["O", 0.2776, 0.1764, 0.912], ["O", 0.0928, 0.4406, 0.61], ["O", 0.8299, 0.6444, 0.8329], ["O", 0.1588, 0.5095, 0.4588], ["O", 0.132, 0.1876, 0.6073], ["O", 0.6904, 0.8129, 0.7857], ["O", 0.3295, 0.4517, 0.7792], ["Sn", 0.2341, 0.9092, 0.7925], ["Sn", 0.0821, 0.8557, 0.8815], ["O", 0.7281, 0.1028, 0.8659], ["Sn", 0.0921, 0.056, 0.6386], ["O", 0.3593, 0.9462, 0.622], ["O", 0.1678, 0.1677, 0.6827], ["O", 0.4203, 0.3725, 0.9567], ["Sn", 0.0992, 0.0762, 0.7279], ["O", 0.9595, 0.2796, 0.6628], ["O", 0.0003, 0.6858, 0.5846], ["O", 0.9674, 0.8441, 0.8344], ["O", 0.7795, 0.4185, 0.686], ["O", 0.9178, 0.4885, 0.8943], ["Sn", 0.6174, 0.4531, 0.6991], ["O", 0.4001, 0.9729, 0.7955], ["O", 0.1324, 0.8898, 0.6179], ["O", 0.9462, 0.013, 0.6079], ["O", 0.7189, 0.8218, 0.8871], ["O", 0.9003, 0.383, 0.4517], ["Nb", 0.6226, 0.1224, 0.9068], ["O", 0.8372, 0.518, 0.5269], ["O", 0.8674, 0.8645, 0.9829], ["O", 0.4472, 0.4713, 0.888], ["O", 0.7893, 0.6604, 0.9503], ["O", 0.0673, 0.5643, 0.8484], ["O", 0.6097, 0.5431, 0.5293], ["Sn", 0.3662, 0.316, 0.9012], ["O", 0.6031, 0.3147, 0.6633], ["O", 0.7715, 0.2437, 0.7902], ["O", 0.3544, 0.6214, 0.7191], ["O", 0.6389, 0.7179, 0.6605], ["Sn", 0.6413, 0.178, 0.5187], ["O", 0.1861, 0.7167, 0.8941], ["Nb", 0.4622, 0.0337, 0.5897], ["O", 0.6066, 0.995, 0.6077], ["Sn", 0.2742, 0.6111, 0.7748], ["Nb", 0.1939, 0.5418, 0.8789], ["O", 0.2564, 0.7317, 0.566], ["O", 0.9964, 0.201, 0.9355], ["O", 0.4911, 0.8491, 0.7318], ["Nb", 0.3303, 0.8184, 0.5173], ["O", 0.4354, 0.7425, 0.6454], ["O", 0.791, 0.7331, 0.5119], ["Sn", 0.2893, 0.7934, 0.62], ["Sn", 0.797, 0.3933, 0.9167], ["Nb", 0.2768, 0.7807, 0.9409], ["O", 0.4115, 0.4807, 0.4833], ["O", 0.359, 0.9417, 0.5475], ["O", 0.1858, 0.9175, 0.93], ["Sn", 0.1527, 0.576, 0.5844], ["O", 0.3134, 0.7708, 0.7787], ["O", 0.767, 0.2308, 0.9221], ["O", 0.5826, 0.0374, 0.7663], ["O", 0.3553, 0.6283, 0.9516], ["Sn", 0.7277, 0.1096, 0.7584], ["Sn", 0.4802, 0.6075, 0.8505], ["O", 0.2505, 0.0074, 0.7425], ["O", 0.765, 0.1794, 0.6237], ["Nb", 0.1942, 0.4205, 0.5005]]}, "structure_after_r2scan": {"lattice_angstrom": [[11.81, 0.0, 0.0], [0.0, 11.81, 0.0], [0.0, 0.0, 34.184]], "sites_fractional": [["In", 0.9905, 0.9967, 0.432], ["In", 0.2163, 0.201, 0.4322], ["In", 0.0056, 0.5093, 0.4285], ["In", 0.2683, 0.7782, 0.4307], ["In", 0.5498, 0.96, 0.4532], ["In", 0.765, 0.2615, 0.4317], ["In", 0.5183, 0.5306, 0.4375], ["In", 0.7999, 0.7307, 0.4397], ["P", 0.1283, 0.3635, 0.3871], ["P", 0.3822, 0.1088, 0.3946], ["P", 0.1227, 0.877, 0.3888], ["P", 0.3765, 0.6298, 0.3915], ["P", 0.6197, 0.3799, 0.3942], ["P", 0.8705, 0.1252, 0.388], ["P", 0.6408, 0.8628, 0.3929], ["P", 0.8779, 0.6212, 0.3813], ["In", 0.9985, 0.2486, 0.3452], ["In", 0.255, 0.0046, 0.3468], ["In", 0.0043, 0.7531, 0.3439], ["In", 0.2506, 0.4982, 0.3474], ["In", 0.4932, 0.2448, 0.3499], ["In", 0.7445, 0.9969, 0.3471], ["In", 0.5042, 0.7539, 0.3479], ["In", 0.7417, 0.4928, 0.3455], ["P", 0.125, 0.125, 0.3023], ["P", 0.375, 0.375, 0.3023], ["P", 0.125, 0.625, 0.3023], ["P", 0.375, 0.875, 0.3023], ["P", 0.625, 0.125, 0.3023], ["P", 0.875, 0.375, 0.3023], ["P", 0.625, 0.625, 0.3023], ["P", 0.875, 0.875, 0.3023], ["In", 0.0, 0.0, 0.2591], ["In", 0.25, 0.25, 0.2591], ["In", 0.0, 0.5, 0.2591], ["In", 0.25, 0.75, 0.2591], ["In", 0.5, 0.0, 0.2591], ["In", 0.75, 0.25, 0.2591], ["In", 0.5, 0.5, 0.2591], ["In", 0.75, 0.75, 0.2591], ["P", 0.125, 0.375, 0.2159], ["P", 0.375, 0.125, 0.2159], ["P", 0.125, 0.875, 0.2159], ["P", 0.375, 0.625, 0.2159], ["P", 0.625, 0.375, 0.2159], ["P", 0.875, 0.125, 0.2159], ["P", 0.625, 0.875, 0.2159], ["P", 0.875, 0.625, 0.2159], ["In", 0.0, 0.25, 0.1727], ["In", 0.25, 0.0, 0.1727], ["In", 0.0, 0.75, 0.1727], ["In", 0.25, 0.5, 0.1727], ["In", 0.5, 0.25, 0.1727], ["In", 0.75, 0.0, 0.1727], ["In", 0.5, 0.75, 0.1727], ["In", 0.75, 0.5, 0.1727], ["P", 0.125, 0.125, 0.1296], ["P", 0.375, 0.375, 0.1296], ["P", 0.125, 0.625, 0.1296], ["P", 0.375, 0.875, 0.1296], ["P", 0.625, 0.125, 0.1296], ["P", 0.875, 0.375, 0.1296], ["P", 0.625, 0.625, 0.1296], ["P", 0.875, 0.875, 0.1296], ["In", 0.9911, 0.0099, 0.0861], ["In", 0.2491, 0.2543, 0.0825], ["In", 0.0033, 0.4954, 0.0842], ["In", 0.2524, 0.7447, 0.0876], ["In", 0.5031, 0.0003, 0.0872], ["In", 0.7487, 0.2505, 0.0846], ["In", 0.4976, 0.4986, 0.084], ["In", 0.7528, 0.7493, 0.0856], ["P", 0.1244, 0.3785, 0.0343], ["P", 0.3907, 0.1319, 0.043], ["P", 0.1215, 0.8767, 0.0509], ["P", 0.3656, 0.6207, 0.043], ["P", 0.6296, 0.3772, 0.0412], ["P", 0.8718, 0.1301, 0.0384], ["P", 0.6316, 0.8835, 0.044], ["P", 0.8753, 0.6206, 0.043], ["In", 0.9794, 0.2662, 0.9916], ["In", 0.2649, 0.9856, 0.0126], ["In", 0.0032, 0.757, 0.0056], ["In", 0.2196, 0.5332, 0.9893], ["In", 0.5216, 0.2442, 0.995], ["In", 0.7481, 0.0031, 0.9938], ["In", 0.5065, 0.752, 0.0052], ["In", 0.7421, 0.5168, 0.994], ["O", 0.7934, 0.4749, 0.7818], ["Nb", 0.8136, 0.7873, 0.9341], ["O", 0.6136, 0.8122, 0.9533], ["O", 0.5559, 0.6342, 0.9023], ["O", 0.0274, 0.9805, 0.687], ["Sn", 0.9082, 0.3559, 0.5096], ["O", 0.0891, 0.5533, 0.531], ["O", 0.0695, 0.3295, 0.5131], ["Sn", 0.8118, 0.8977, 0.5171], ["O", 0.0994, 0.1023, 0.4579], ["O", 0.3724, 0.1783, 0.7624], ["O", 0.7821, 0.9932, 0.9328], ["Sn", 0.6252, 0.7045, 0.5146], ["O", 0.792, 0.1513, 0.7082], ["O", 0.0252, 0.0057, 0.8922], ["O", 0.6557, 0.433, 0.9432], ["Sn", 0.4309, 0.0297, 0.7392], ["O", 0.0786, 0.8974, 0.7644], ["Sn", 0.9545, 0.6524, 0.5231], ["Nb", 0.9331, 0.8468, 0.7828], ["Nb", 0.7174, 0.4296, 0.5611], ["Nb", 0.8107, 0.259, 0.6687], ["O", 0.4496, 0.6893, 0.5173], ["Sn", 0.7263, 0.631, 0.7808], ["O", 0.5472, 0.9694, 0.8938], ["O", 0.3188, 0.5831, 0.8368], ["O", 0.272, 0.2944, 0.4795], ["O", 0.874, 0.7186, 0.7601], ["Sn", 0.7748, 0.0235, 0.5988], ["O", 0.5922, 0.5372, 0.8115], ["Sn", 0.0301, 0.4818, 0.7339], ["Nb", 0.9058, 0.499, 0.8394], ["O", 0.6082, 0.111, 0.9659], ["O", 0.0424, 0.1617, 0.766], ["Sn", 0.5087, 0.6947, 0.6995], ["O", 0.8661, 0.3912, 0.9715], ["O", 0.9808, 0.8421, 0.5294], ["O", 0.7777, 0.2545, 0.493], ["O", 0.252, 0.3921, 0.8783], ["O", 0.5003, 0.5306, 0.6668], ["O", 0.1694, 0.4278, 0.6937], ["O", 0.1546, 0.699, 0.9785], ["Sn", 0.3231, 0.494, 0.6761], ["O", 0.6217, 0.119, 0.4629], ["Sn", 0.9883, 0.8457, 0.588], ["O", 0.519, 0.208, 0.8946], ["Nb", 0.5791, 0.6373, 0.616], ["O", 0.6131, 0.3137, 0.5484], ["Nb", 0.5682, 0.8109, 0.9014], ["O", 0.9584, 0.7813, 0.9136], ["O", 0.5174, 0.3061, 0.8148], ["O", 0.2363, 0.6205, 0.6371], ["O", 0.8118, 0.8655, 0.5798], ["O", 0.4509, 0.0926, 0.6874], ["O", 0.427, 0.3614, 0.7093], ["O", 0.3994, 0.8673, 0.4666], ["O", 0.4011, 0.7933, 0.9114], ["O", 0.2796, 0.4734, 0.548], ["O", 0.5078, 0.7537, 0.8425], ["O", 0.9518, 0.6486, 0.4649], ["Sn", 0.4411, 0.5205, 0.5367], ["Sn", 0.9483, 0.2342, 0.8053], ["Sn", 0.6717, 0.3737, 0.8058], ["O", 0.7695, 0.3857, 0.8534], ["O", 0.3177, 0.3476, 0.6427], ["O", 0.3509, 0.8456, 0.985], ["O", 0.1296, 0.4997, 0.9338], ["Sn", 0.8827, 0.1042, 0.8992], ["O", 0.9606, 0.2037, 0.8595], ["Sn", 0.4436, 0.2405, 0.6614], ["O", 0.7731, 0.0579, 0.5401], ["O", 0.5214, 0.0803, 0.5395], ["O", 0.196, 0.9106, 0.8435], ["Sn", 0.5046, 0.8216, 0.7897], ["O", 0.6128, 0.7283, 0.5743], ["O", 0.2063, 0.7789, 0.4886], ["O", 0.6411, 0.8739, 0.5013], ["O", 0.1265, 0.5963, 0.7623], ["O", 0.6009, 0.345, 0.7507], ["Sn", 0.1367, 0.3104, 0.6474], ["O", 0.6382, 0.6543, 0.4578], ["O", 0.9876, 0.3937, 0.8004], ["Sn", 0.5022, 0.5131, 0.9418], ["O", 0.4331, 0.1631, 0.6093], ["Nb", 0.4333, 0.3184, 0.7675], ["O", 0.6184, 0.5887, 0.7314], ["O", 0.1633, 0.096, 0.9836], ["O", 0.5677, 0.5909, 0.9885], ["O", 0.8579, 0.9015, 0.4601], ["O", 0.6864, 0.5086, 0.6074], ["O", 0.4528, 0.556, 0.5924], ["O", 0.8492, 0.9813, 0.7756], ["Sn", 0.1431, 0.0856, 0.9276], ["O", 0.8399, 0.3311, 0.5649], ["O", 0.2772, 0.162, 0.9064], ["O", 0.0981, 0.4328, 0.6101], ["O", 0.8265, 0.6294, 0.8324], ["O", 0.1642, 0.5067, 0.4585], ["O", 0.1337, 0.1806, 0.6086], ["O", 0.6639, 0.7849, 0.7811], ["O", 0.3229, 0.4243, 0.778], ["Sn", 0.2414, 0.8924, 0.7905], ["Sn", 0.0824, 0.8448, 0.8806], ["O", 0.7356, 0.0848, 0.8658], ["Sn", 0.096, 0.0474, 0.6391], ["O", 0.3651, 0.9352, 0.6213], ["O", 0.1705, 0.1585, 0.684], ["O", 0.422, 0.3545, 0.9573], ["Sn", 0.1097, 0.0604, 0.7281], ["O", 0.9642, 0.2761, 0.6642], ["O", 0.0039, 0.678, 0.585], ["O", 0.9734, 0.8228, 0.8328], ["O", 0.7741, 0.4046, 0.6876], ["O", 0.9102, 0.4771, 0.8937], ["Sn", 0.6093, 0.4334, 0.6998], ["O", 0.406, 0.9581, 0.7947], ["O", 0.1372, 0.8812, 0.6182], ["O", 0.9506, 0.004, 0.6089], ["O", 0.7224, 0.8023, 0.8865], ["O", 0.8997, 0.3838, 0.4514], ["Nb", 0.6291, 0.1023, 0.907], ["O", 0.8434, 0.5091, 0.5272], ["O", 0.8617, 0.8515, 0.9847], ["O", 0.4695, 0.4415, 0.8871], ["O", 0.7947, 0.6443, 0.9506], ["O", 0.0647, 0.5474, 0.8492], ["O", 0.6166, 0.5329, 0.5287], ["Sn", 0.3749, 0.2979, 0.9019], ["O", 0.6024, 0.2966, 0.6632], ["O", 0.7809, 0.2264, 0.7902], ["O", 0.3588, 0.6061, 0.7208], ["O", 0.6408, 0.7047, 0.6609], ["Sn", 0.6482, 0.1674, 0.5178], ["O", 0.184, 0.7061, 0.8937], ["Nb", 0.4662, 0.0242, 0.5887], ["O", 0.6104, 0.989, 0.6083], ["Sn", 0.2829, 0.5886, 0.7779], ["Nb", 0.181, 0.5343, 0.8859], ["O", 0.2608, 0.7219, 0.5665], ["O", 0.9982, 0.1805, 0.9378], ["O", 0.4826, 0.8406, 0.7295], ["Nb", 0.3346, 0.8087, 0.5173], ["O", 0.4382, 0.7308, 0.6455], ["O", 0.7959, 0.7247, 0.5146], ["Sn", 0.2939, 0.7836, 0.6202], ["Sn", 0.7944, 0.3795, 0.9173], ["Nb", 0.2764, 0.7688, 0.9418], ["O", 0.4174, 0.4726, 0.4829], ["O", 0.3656, 0.9317, 0.5473], ["O", 0.186, 0.9036, 0.9283], ["Sn", 0.1595, 0.5675, 0.5845], ["O", 0.3329, 0.7516, 0.7821], ["O", 0.768, 0.2171, 0.9223], ["O", 0.5892, 0.0327, 0.7617], ["O", 0.3399, 0.5958, 0.9449], ["Sn", 0.7372, 0.0932, 0.7584], ["Sn", 0.4818, 0.5823, 0.8529], ["O", 0.2594, 0.9846, 0.7398], ["O", 0.7715, 0.1718, 0.624], ["Nb", 0.1989, 0.4163, 0.4999]]}, "definitions": "The barrier for holes is the channel's valence edge less the insulator's, and that for electrons is the insulator's conduction edge less the channel's. By our own rule, the glass's valence edge passes over one filled level for every 20 anions, which in oxides usually puts it 0.2 to 0.7 eV under the highest, and with nitrogen can put it further. Its conduction edge passes over up to as many empty levels that are spread over fewer than ten atoms.", "run_times": ["r²SCAN and HSE06 on the channel's crystal in our DFT code (8 atoms): 28 s on 16 vCPUs (AMD EPYC).", "melt, quench and vibrations of the glass with PET-MAD, 6 runs (104 atoms): 2,108 to 2,240 s each on 4 vCPUs (AMD EPYC).", "r²SCAN relaxation of the glass in our DFT code, 6 runs (104 atoms): 143 to 1,644 s each on 16 vCPUs (AMD EPYC, Intel Xeon).", "levels of the glass in our DFT code, once with HSE06 and twice with dielectric-dependent PBE0, 6 runs (104 atoms): 312 to 938 s each on 16 vCPUs (AMD EPYC, Intel Xeon).", "melt and quench of the insulator on the channel with PET-MAD, 10 runs (248 atoms): 744 to 1,378 s each on 16 vCPUs (AMD EPYC, Intel Xeon).", "r²SCAN relaxation of the stack in our DFT code, 10 runs (248 atoms): 224 to 443 s each on 16 vCPUs (AMD EPYC, Intel Xeon)."]}